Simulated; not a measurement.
{"formula": "Cu3Al", "space_group": "Pmmm", "property": "plasma frequency and Fermi velocity", "method": {"name": "r²SCAN", "program": "The DFT code and BoltzTraP2 26.3.1", "known_error": "In our tests on 28 metals, its plasma frequencies missed the measured ones by 13% in the median and were mostly too high, most of all in the magnets Fe and FeSn, at 1.7 and 2.6 times the measured."}, "notes": ["BoltzTraP2 interpolated the bands from 665 irreducible k-points. The sums over the Fermi surface are at 300 K, without spin–orbit coupling. The plasma frequency is Drude's, unscreened. All electrons are taken to have one mean free path λ, which isn't calculated. Correlations that make electrons heavier are left out."], "caution": "The crystal's structure or ground state is in some doubt; see the notes after the results.", "structure": {"cell": {"a": 2.763, "b": 3.294, "c": 5.334}, "sites": [["Cu", "1a", 0, 0, 0], ["Cu", "2t", 0.5, 0.5, 0.2447], ["Al", "1c", 0, 0, 0.5]], "relaxed_in": "r²SCAN", "starting_structure": "a calculated one from the Alexandria database"}, "values": {"plasma_frequency_eV": 8.55, "rms_fermi_velocity_1e5_m_per_s": 11.2, "resistivity_times_mean_free_path_1e-16_ohm_m2": 7.69, "lowest_plasma_frequency_eV": 8.35, "highest_plasma_frequency_eV": 8.92, "resistivity_times_mean_free_path_along_best_axis_1e-16_ohm_m2": 7.26, "resistivity_times_mean_free_path_along_worst_axis_1e-16_ohm_m2": 7.99}, "ground_state": {"method": "r²SCAN", "program": "dft", "energy_above_hull_meV_per_atom": 52, "magnetic_order": "none"}, "notes_on_the_results": {"notes": ["The plasma frequency is 8.92 eV along b, 8.37 along c and 8.35 along a, with a root mean square of 8.55. On their own k-mesh, these sums have 0.27 states per eV and atom at the Fermi level.", "The resistivity times λ is 7.26 × 10⁻¹⁶ Ω m² along b, 7.88 along a and 7.99 along c, with a harmonic mean of 7.69.", "The remaining notes are on the crystal's structure and ground state.", "The crystal's relaxation moved far from the starting structure.", "The crystal's relaxation began in space group P2/m with 4 atoms in the primitive cell, and ended within 0.03 Å of the higher symmetry of space group Pmmm.", "The crystal lies 52 meV per atom above another structure of this formula, one from the Materials Project in space group Pmmn."]}, "run_times": {"this_property": ["r²SCAN single point with band energies, 3 runs (4 atoms, 900 k-points): from 6 s (bands at 258 k-points) to 8 s (bands at 665 k-points) on 4 vCPUs (AMD EPYC), summing to 20 s.", "BoltzTraP2, band interpolation and Boltzmann transport, 2 runs (4 atoms, 4 bands): 8 s (665 irreducible k-points) and 9 s (258 irreducible k-points) on 4 vCPUs (Intel Xeon).", "Together these used 2.5 vCPU-minutes."]}}